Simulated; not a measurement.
{"formula": "La5Ru3", "space_group": "P-1", "property": "relaxed structure and formation energy", "method": {"name": "r²SCAN", "program": "dft", "known_error": "On alloys and other crystals with few anions or none in our tests, it missed measured formation enthalpies by 0.05 eV per atom and volumes by 1.5% on average. Its competing phases and elements may have used any of our builds. Put on one zero, their energies agreed within 0.13 meV per atom in nine of ten, but about one magnetic run in fifty ended in another state."}, "notes": ["DFT took every step of the relaxation. No distortion of lower symmetry was looked for, except any that an order of spins or orbitals brings, so the crystal may be unstable against one.", "The hull is built from a list of measured and predicted phases of these elements, in the same method. Most of those were relaxed by a learned potential and then loosely by DFT, which in a few left the potential's cell as it was.", "In our tests the cohesive energies of 22 transition metals missed by 0.4 eV per atom on average, and a compound carries its elements' errors in proportion.", "The states at the Fermi level are averaged over about 0.1 eV.", "A label such as La1 counts that element's sites, in the structure's order.", "The formation energy is relative to double hcp La and hcp Ru.", "Our list of phases has no other structure of this formula, so none was compared."], "caution": "Some of these results are doubtful; see the notes after them.", "structure": {"cell": {"a": 6.472, "b": 7.561, "c": 9.082, "alpha": 88.36, "beta": 78.72, "gamma": 81.21}, "sites": [["La", "2i", 0.0158, 0.2989, 0.3472], ["La", "2i", 0.1144, 0.834, 0.2413], ["La", "2i", 0.2694, 0.4194, 0.9618], ["La", "2i", 0.4028, 0.8855, 0.8104], ["La", "2i", 0.4415, 0.288, 0.5658], ["Ru", "2i", 0.0483, 0.177, 0.0288], ["Ru", "2i", 0.2465, 0.0047, 0.5047], ["Ru", "2i", 0.3954, 0.49, 0.2711]], "relaxed_in": "r²SCAN", "before_relaxation": {"source": "a calculated one from the Alexandria database", "space_group": "P-1", "cell": {"a": 6.507, "b": 7.65, "c": 9.025, "alpha": 87.92, "beta": 77.82, "gamma": 80.15}, "sites": [["La", "2i", 0.0078, 0.299, 0.3471], ["La", "2i", 0.1161, 0.8322, 0.2397], ["La", "2i", 0.2725, 0.4313, 0.9613], ["La", "2i", 0.3995, 0.8943, 0.8129], ["La", "2i", 0.4322, 0.2896, 0.5639], ["Ru", "2i", 0.0361, 0.1777, 0.0334], ["Ru", "2i", 0.2451, 0.0018, 0.5042], ["Ru", "2i", 0.3863, 0.4831, 0.2706]]}}, "values": {"formation_energy_eV_per_atom": -0.267, "energy_above_hull_meV_per_atom": 33, "cohesive_energy_eV_per_atom": 5.09, "band_gap_eV": 0.0, "states_at_fermi_level_per_eV_per_atom": 0.75, "unenhanced_sommerfeld_coefficient_mJ_per_K2_per_mol_of_atoms": 1.76, "density_g_per_cm3": 7.69, "volume_Å3_per_atom": 26.92, "magnetic_order": "none", "dimensions_of_bonding": 3, "is_polar": false, "nearest_neighbours_Å": {"La–Ru": 2.48}, "neighbours": {"La1": "4 Ru at 2.98 to 3.17 Å and 11 La at 3.60 to 4.25 Å [2 more Ru at 4.13 to 4.24 Å]", "La2": "5 Ru at 2.86 to 3.21 Å and 9 La at 3.60 to 4.09 Å", "La3": "4 Ru (1 at 2.48 and 3 at 2.87 to 3.40 Å) and 9 La at 3.45 to 4.09 Å", "La4": "5 Ru at 2.99 to 3.45 Å and 9 La at 3.59 to 4.03 Å", "La5": "4 Ru at 2.72 to 3.09 Å and 9 La at 3.53 to 3.94 Å", "Ru1": "7 La (1 at 2.48 and 6 at 2.86 to 3.40 Å) and 1 Ru at 2.92 Å", "Ru2": "8 La at 2.76 to 3.45 Å and 2 Ru at 3.22 and 3.26 Å", "Ru3": "7 La at 2.72 to 3.16 Å"}, "lowest_mixture_of_other_formulas": [{"formula": "La2Ru", "space_group": "Pnma", "share_of_atoms": 0.75, "formation_energy_eV_per_atom": -0.319, "structure_is_from": "OQMD"}, {"formula": "LaRu", "space_group": "P6_3/mmc", "share_of_atoms": 0.25, "formation_energy_eV_per_atom": -0.244, "structure_is_from": "OQMD"}], "energy_above_that_mixture_meV_per_atom": 33, "lower_form_from_a_second_start": {"space_group": "P-1", "cell": {"a": 6.398, "b": 7.808, "c": 9.109, "alpha": 89.75, "beta": 77.86, "gamma": 78.51}, "sites": [["La", "2i", 0.0158, 0.2897, 0.3193], ["La", "2i", 0.1061, 0.8234, 0.2637], ["La", "2i", 0.2839, 0.4351, 0.9475], ["La", "2i", 0.405, 0.9173, 0.8328], ["La", "2i", 0.4372, 0.2868, 0.5434], ["Ru", "2i", 0.115, 0.1233, 0.0197], ["Ru", "2i", 0.247, 0.0058, 0.5006], ["Ru", "2i", 0.4269, 0.4862, 0.2477]]}}, "notes_on_the_results": {"notes": ["Started from a learned potential's guess instead, DFT relaxes the crystal into another form, with space group P-1 and 27.23 Å³ per atom, which is 4 meV per atom lower.", "Neighbours in that form: La1 has 4 Ru at 2.92 to 3.35 Å and 9 La at 3.59 to 3.95 Å. La2 has 5 Ru at 2.88 to 3.22 Å and 9 La at 3.59 to 4.12 Å. La3 has 3 Ru (1 at 2.45, 1 at 2.87 and 1 at 3.11 Å) and 10 La at 3.44 to 4.09 Å [1 more Ru at 3.83 Å]. La4 has 6 Ru (1 at 2.54 and 5 at 3.16 to 3.56 Å) and 11 La at 3.64 to 4.12 Å. La5 has 4 Ru at 2.70 to 3.11 Å and 9 La at 3.62 to 3.95 Å. Ru1 has 7 La (1 at 2.54 and 6 at 2.87 to 3.56 Å) and 1 Ru at 2.71 Å. Ru2 has 8 La at 2.70 to 3.49 Å and 2 Ru at 3.18 and 3.22 Å. Ru3 has 7 La (1 at 2.45 and 6 at 2.98 to 3.25 Å).", "The other values and the later notes are of the crystal, and not of that form.", "No lower state came from starting with parallel or opposed spins."]}, "run_times": {"relaxation_and_ground_state": ["The learned potential PET-MAD, first guess at the structure, which DFT may not use (16 atoms): 11 s on 4 vCPUs (AMD EPYC).", "r²SCAN single point, 23 runs (16 atoms): from 14 s (90 k-points, light settings) to 65 s (90 k-points, spin-polarised, light settings) on 16 vCPUs (AMD EPYC), summing to 13 min.", "r²SCAN relaxation, 3 runs (16 atoms): from 27 s (40 k-points, 8 steps) to 97 s (100 k-points, 13 steps) on 16 vCPUs (AMD EPYC), summing to 2.6 min.", "r²SCAN single point with band energies (16 atoms, 120 k-points, bands at 319 k-points): 82 s on 16 vCPUs (AMD EPYC).", "Together these used 4.6 vCPU-hours."]}}